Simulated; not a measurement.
{"series": "Ir(111) under sheets of methylated silica", "what_changes": "the groups that face the metal", "about": "These values are gathered from the members' own records, and the series may have further members that aren't given here. A pair of members is compared in the methods that have both. The methods disagree on it if two put it in opposite orders, each by more than any stated margin, and it's otherwise too close to tell if one is within that margin. Signs are counted likewise. A percentage is null where the mean size is within the margin. Agreement between methods doesn't show that they're right.", "quantities": [{"quantity": "the energy gained when the hydroxylated sheet binds to the metal and releases H2, in J/m²", "methods_and_checks": ["One (111) layer of cristobalite, Si8O12 in a cell, with four methyl groups on its far side, stands for a low-k film. It takes the lattice of a slab of four metal layers, of which two are held. A real film is amorphous, porous and thicker, and a deposited metal can react with it. Plane-wave PAW calculations in the DFT code, at 0 K and with no zero-point energy, in a cell 30 Å high with a dipole correction, and a smooth cutoff centred on 570 eV. The structures were relaxed in r²SCAN+rVV10, with 3×3 k-points and 0.25 eV of Gaussian smearing. The values are single points on those, at that lattice. The functionals have 4×4 or 5×5 k-points and 0.2 eV of Gaussian smearing, extrapolated to none, and a search for lower electronic states. The RPA is on PBEsol's orbitals, without spin, on 3×3 k-points with 0.1 eV of Fermi–Dirac smearing and a screening cutoff of 200 eV. H2 has a box of its own, about 11 Å wide, and in the RPA only Γ, with fixed occupations. This sort has had no lab check, as a brief search found no measured work of adhesion on a low-k film. The nearest value that we have, compared after ours were known, is 0.8 J/m² for solid Cu on SiO2 at 500 °C (Furuya 1995, doi:10.1063/1.360604, from its abstract). For Cu under the hydroxylated sheet the RPA is 82% below that, and r²SCAN+rVV10 63%, though that silica's surface groups are unknown to us."], "members": [{"member": "Ir(111) under a silica sheet that faces it with 2 metal-bound oxygens and 2 hydroxyl groups", "note": "In RPBE+D4 the DFT code warned of dispersion_reference_change. In RPA the DFT code warned of large_rpa_mesh_correction.", "r²SCAN+rVV10": 0.273, "r²SCAN": -0.038, "rev-vdW-DF2": 0.128, "RPBE+D4": 0.441, "RPA": 0.038}, {"member": "Ir(111) under a silica sheet that faces it with 4 metal-bound oxygens", "note": "In RPBE+D4 the DFT code warned of dispersion_reference_change. In RPA the DFT code warned of large_rpa_mesh_correction.", "r²SCAN+rVV10": -0.116, "r²SCAN": -0.424, "rev-vdW-DF2": -0.248, "RPBE+D4": 0.067, "RPA": -0.346}], "agreement": {"margin": 0.01, "all methods": {"on_each_member's_sign": {"agree": 0, "disagree": 2}, "on_each_pair's_order": {"agree": 1, "disagree": 0}}, "r²SCAN against r²SCAN+rVV10": {"on_each_member's_sign": {"agree": 1, "disagree": 1}, "on_each_pair's_order": {"agree": 1, "disagree": 0}, "mean_difference": -0.309, "mean_absolute_difference_as_percent_of_the_mean_size": 159.1, "mean_absolute_difference_in_changes_between_members_as_percent_of_their_mean_size": 0.8}, "rev-vdW-DF2 against r²SCAN+rVV10": {"on_each_member's_sign": {"agree": 2, "disagree": 0}, "on_each_pair's_order": {"agree": 1, "disagree": 0}, "mean_difference": -0.139, "mean_absolute_difference_as_percent_of_the_mean_size": 71.2, "mean_absolute_difference_in_changes_between_members_as_percent_of_their_mean_size": 3.3}, "RPBE+D4 against r²SCAN+rVV10": {"on_each_member's_sign": {"agree": 1, "disagree": 1}, "on_each_pair's_order": {"agree": 1, "disagree": 0}, "mean_difference": 0.175, "mean_absolute_difference_as_percent_of_the_mean_size": 90.2, "mean_absolute_difference_in_changes_between_members_as_percent_of_their_mean_size": 3.9}, "RPA against r²SCAN+rVV10": {"on_each_member's_sign": {"agree": 2, "disagree": 0}, "on_each_pair's_order": {"agree": 1, "disagree": 0}, "mean_difference": -0.232, "mean_absolute_difference_as_percent_of_the_mean_size": 119.5, "mean_absolute_difference_in_changes_between_members_as_percent_of_their_mean_size": 1.3}}}, {"quantity": "the work of adhesion, in J/m²", "methods_and_checks": ["One (111) layer of cristobalite, Si8O12 in a cell, with four methyl groups on its far side, stands for a low-k film. It takes the lattice of a slab of four metal layers, of which two are held. A real film is amorphous, porous and thicker, and a deposited metal can react with it. Plane-wave PAW calculations in the DFT code, at 0 K and with no zero-point energy, in a cell 30 Å high with a dipole correction, and a smooth cutoff centred on 570 eV. The structures were relaxed in r²SCAN+rVV10, with 3×3 k-points and 0.25 eV of Gaussian smearing. The values are single points on those, at that lattice. The functionals have 4×4 or 5×5 k-points and 0.2 eV of Gaussian smearing, extrapolated to none, and a search for lower electronic states. The RPA is on PBEsol's orbitals, without spin, on 3×3 k-points with 0.1 eV of Fermi–Dirac smearing and a screening cutoff of 200 eV. This sort has had no lab check, as a brief search found no measured work of adhesion on a low-k film. The nearest value that we have, compared after ours were known, is 0.8 J/m² for solid Cu on SiO2 at 500 °C (Furuya 1995, doi:10.1063/1.360604, from its abstract). For Cu under the hydroxylated sheet the RPA is 82% below that, and r²SCAN+rVV10 63%, though that silica's surface groups are unknown to us."], "members": [{"member": "Ir(111) under a silica sheet that faces it with 2 methyl groups and 2 hydroxyl groups", "note": "In RPBE+D4 the DFT code warned of dispersion_reference_change. In RPA the DFT code warned of large_rpa_mesh_correction.", "r²SCAN+rVV10": 0.302, "r²SCAN": 0.072, "rev-vdW-DF2": 0.202, "RPBE+D4": 0.341, "RPA": 0.161}, {"member": "Ir(111) under a silica sheet that faces it with 4 hydroxyl groups", "note": "In RPBE+D4 the DFT code warned of dispersion_reference_change. In RPA the DFT code warned of large_rpa_mesh_correction.", "r²SCAN+rVV10": 0.348, "r²SCAN": 0.097, "rev-vdW-DF2": 0.226, "RPBE+D4": 0.406, "RPA": 0.188}, {"member": "Ir(111) under a silica sheet that faces it with 4 methyl groups", "note": "In RPA the DFT code warned of large_rpa_mesh_correction.", "r²SCAN+rVV10": 0.228, "r²SCAN": 0.053, "rev-vdW-DF2": 0.161, "RPBE+D4": 0.251, "RPA": 0.137}], "agreement": {"margin": 0.01, "all methods": {"on_each_member's_sign": {"agree": 3, "disagree": 0}, "on_each_pair's_order": {"agree": 3, "disagree": 0}}, "r²SCAN against r²SCAN+rVV10": {"on_each_member's_sign": {"agree": 3, "disagree": 0}, "on_each_pair's_order": {"agree": 3, "disagree": 0}, "mean_difference": -0.219, "mean_absolute_difference_as_percent_of_the_mean_size": 74.7, "mean_absolute_difference_in_changes_between_members_as_percent_of_their_mean_size": 63.3}, "rev-vdW-DF2 against r²SCAN+rVV10": {"on_each_member's_sign": {"agree": 3, "disagree": 0}, "on_each_pair's_order": {"agree": 3, "disagree": 0}, "mean_difference": -0.0963, "mean_absolute_difference_as_percent_of_the_mean_size": 32.9, "mean_absolute_difference_in_changes_between_members_as_percent_of_their_mean_size": 45.8}, "RPBE+D4 against r²SCAN+rVV10": {"on_each_member's_sign": {"agree": 3, "disagree": 0}, "on_each_pair's_order": {"agree": 3, "disagree": 0}, "mean_difference": 0.04, "mean_absolute_difference_as_percent_of_the_mean_size": 13.7, "mean_absolute_difference_in_changes_between_members_as_percent_of_their_mean_size": 29.2}, "RPA against r²SCAN+rVV10": {"on_each_member's_sign": {"agree": 3, "disagree": 0}, "on_each_pair's_order": {"agree": 3, "disagree": 0}, "mean_difference": -0.131, "mean_absolute_difference_as_percent_of_the_mean_size": 44.6, "mean_absolute_difference_in_changes_between_members_as_percent_of_their_mean_size": 57.5}}}]}